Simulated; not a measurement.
{"formula": "BiSb7Te12", "space_group": "C2/m", "property": "point defect", "of": {"defect": "N on Te's site", "site": ["Te", "8j", 0.0341, 0.3754, 0.3547]}, "method": {"name": "HSE06 supercell at one k-point, with the atoms held where r²SCAN+rVV10 left them after a search in PBEsol, and corrected for its size", "program": "VASP 6.6.1, with our DFT code for the band gap and the permittivities, and pydefect 0.10.1 for the correction", "known_error": "Only two deep acceptors' levels were checked, which were 0.06 and 0.13 eV deeper than measured."}, "notes": ["Only the nearest neighbours are listed, so longer bonds may be left out.", "A shallow level's depth isn't the hybrid's own, since the model takes its mass and permittivity from the study in r²SCAN.", "The remaining notes are on the crystal's structure and ground state.", "The ground state's band edges weren't searched for again with spin–orbit coupling, so its gap with that may be too wide. The ground state's two gaps alone don't show whether spin–orbit coupling has inverted the bands.", "Without spin–orbit coupling, the gap in r²SCAN+rVV10 of a compound of Pb, Bi or Po can be far wider than the real one, as it is in PbTe and Bi₂Te₃.", "With spin–orbit coupling a gap in r²SCAN+rVV10 is usually too narrow, unless the bands are inverted, so it needn't be nearer the real one than the gap without."], "caution": "Some of these results are doubtful; see the notes after them.", "structure": {"cell": {"a": 14.898, "b": 17.192, "c": 11.474, "beta": 115.62}, "sites": [["Bi", "4i", 0.1035, 0, 0.8066], ["Sb", "4i", 0.3949, 0, 0.1879], ["Sb", "8j", 0.1004, 0.2498, 0.8055], ["Sb", "8j", 0.146, 0.375, 0.1919], ["Sb", "8j", 0.1477, 0.1257, 0.1908], ["Te", "2a", 0, 0, 0], ["Te", "2b", 0, 0.5, 0], ["Te", "4g", 0, 0.2499, 0], ["Te", "4i", 0.2198, 0, 0.6411], ["Te", "4i", 0.2852, 0, 0.3531], ["Te", "8j", 0.0341, 0.3754, 0.3547], ["Te", "8j", 0.0393, 0.1284, 0.3591], ["Te", "8j", 0.215, 0.2503, 0.6455], ["Te", "8j", 0.2491, 0.3741, -0.0004]], "relaxed_in": "r²SCAN+rVV10", "starting_structure": "an ordered model of a disordered alloy, made by putting other elements into a structure from the Materials Project or the Crystallography Open Database and relaxing it with the learned potential PET-OMat"}, "values": {"host_band_gap_eV": 0.48, "stable_charges": [0, -1], "transition_levels": [{"charges": "0/-1", "above_valence_band_eV": 0.0, "below_conduction_band_eV": 0.48, "kind": "shallow acceptor"}]}, "ground_state": {"method": "r²SCAN+rVV10", "program": "our DFT code", "energy_above_hull_meV_per_atom": 0, "magnetic_order": "none"}, "notes_on_the_results": {"notes": ["Charges from +1 to −1 were calculated, in a supercell of 80 atoms whose images lie 13.7 Å apart. There, at one mean-value k-point, away from Γ, VASP relaxed ten defect structures with PBEsol, and then, with r²SCAN+rVV10, the best at each charge that the defect held. A relaxation stops, often at its first step in the second functional, once it is predicted to gain under 4 meV more in the first or 8 meV in the second, and that gain is counted. One that runs out of steps may have up to 50 meV left. The size correction (after Kumagai and Oba) uses a static permittivity of 24 to over 200 by axis, from our DFT code's perturbation theory with r²SCAN. That functional gives this crystal a direct gap of only 0.34 eV, so the permittivity is a rough one, from a coarse k-mesh that avoids the points of high symmetry. Of three sites it is on the one that is lowest at a charge of −1, by 0.08 and 0.33 eV in PBEsol. Its other charges were started only there, and on another site its levels may differ. Of the nine sites that Te has, only three were calculated.", "VASP then ran HSE06 on two of the defect's structures and on the perfect cell, with the atoms held. Those are the states that were stable in r²SCAN or might become so, and the hybrid hasn't tested any other charge. The valence-band top is the perfect cell's highest level, moved by r²SCAN's step from its k-point to the true top, and the gap of 0.5 eV is HSE06's by our DFT code. These values leave out spin–orbit coupling, which narrows the ground state's gap by 0.14 eV.", "As the Fermi level rises through the gap, the defect's charge goes from 0 to −1. (0/−1) is shallow: no deeper state of its hole was found, and a hydrogen-like model with a calculated band mass of 0.14 free-electron masses binds it by under 0.01 eV. No positive state was found to be stable in the gap.", "Counting from the valence-band top, the study from r²SCAN+rVV10's energies, in the same gap, has (0/−1) shallow, under 0.01 eV from the valence-band top by a hydrogen-like model.", "At a charge of −1, it has 3 Sb at 2.14 Å, where Te had 3 Sb at 2.98 to 3.02 Å, and lies 1.0 Å off the site.", "In HSE06 some of the charge is in a band at a charge of 0, so that state is left out.", "These further numbers aren't settled. A state at a charge of 0 isn't counted, since some of the charge is in a band. If it is counted, then by HSE06's own states, at 0 and −1, (0/−1) lies 0.20 eV inside the valence band. The energy of so spread a hole depends on the cell. At its one k-point, the perfect crystal's highest filled level lies 0.22 eV below the valence-band top, and the hole gains up to 0.05 eV by exchange with itself."]}, "run_times": {"this_property": ["Our DFT code, r²SCAN single point (40 atoms, 8 k-points): 31 s on 4 vCPUs (Intel Xeon).", "Our DFT code, r²SCAN single point (40 atoms, 36 k-points): 30 s on 16 vCPUs (AMD EPYC).", "Our DFT code, r²SCAN single point with band energies, 4 runs (40 atoms, 3×3×3 k-mesh): from 37 s (bands at 30 k-points) to 77 s (bands at 59 k-points) on 16 vCPUs (AMD EPYC), summing to 3.2 min.", "Our DFT code, r²SCAN single point with band energies (40 atoms, 18 k-points, bands at 4 k-points): 75 s on 4 vCPUs (Intel Xeon 6975P-C).", "Our DFT code, HSE06 single point with band energies (40 atoms, 4 k-points, bands at 5 k-points): 10 min on 32 vCPUs (AMD EPYC).", "Our DFT code, r²SCAN DFPT permittivity and Born charges with their ground state (40 atoms, 9 k-points): 3.4 min on one H100 GPU.", "Our DFT code, r²SCAN DFPT Γ-point phonons with their ground state (40 atoms, 9 k-points): 11 s on one H100 GPU.", "pydefect, finite-size charge corrections, 10 runs: 2 to 4 s each on 4 vCPUs (AMD EPYC), summing to 30 s.", "Its runs, timed or not, include those on the perfect crystal, and the semilocal search for the defect's structures."]}}